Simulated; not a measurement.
{"series": "Ions by the loss of Cl from MoClₙ(PMe3)2, in the gas", "what_changes": "the number of Cl ligands, n", "about": "These values are gathered from the members' own records, and the series may have further members that aren't given here. A pair of members is compared in the methods that have both. The methods disagree on it if two put it in opposite orders, each by more than any stated margin, and it's otherwise too close to tell if one is within that margin. Signs are counted likewise. A percentage is null where the mean size is within the margin. Agreement between methods doesn't show that they're right.", "quantities": [{"quantity": "the threshold at 0 K of dissociative attachment, with the electron on what is lost, in eV", "methods_and_checks": ["A threshold is the least energy that an electron has to bring for the parts at rest, with no barrier or resonance calculated, and a negative one means that the step gives out energy. Single points in PySCF, in a triple-zeta basis with diffuse functions (quadruple zeta for CCSD(T)), on ωB97X-D3(BJ) structures, with a shared spin–orbit shift and, unless the value is vertical, zero-point energy. A member may never have been made. Each ion has the lowest form that any start reached. Other isomers weren't searched for, and may lie lower. Thresholds of attachment aren't checked against measurements."], "members": [{"member": "e⁻ + MoCl(PMe3)2 → Mo(PMe3)2 + Cl⁻", "ωB97M-V": 1.3, "PBE0-D3(BJ)": 1.6, "r²SCAN-D4": 1.66, "B2GP-PLYP-D3(BJ)": 1.55}, {"member": "e⁻ + MoCl2(PMe3)2 → MoCl(PMe3)2 + Cl⁻", "note": "The methods disagree on the spin of MoCl2(PMe3)2: the triplet is lower in r²SCAN-D4 and B2GP-PLYP-D3(BJ), by up to 0.11 eV. The relaxed MoCl2(PMe3)2 is taken as the quintet in every method.", "ωB97M-V": 1.1, "PBE0-D3(BJ)": 1.09, "r²SCAN-D4": 1.02, "B2GP-PLYP-D3(BJ)": 1.02}, {"member": "e⁻ + MoCl3(PMe3)2 → MoCl2(PMe3)2 + Cl⁻", "note": "The methods disagree on the spin of MoCl2(PMe3)2: the triplet is lower in r²SCAN-D4 and B2GP-PLYP-D3(BJ), by up to 0.11 eV. The relaxed MoCl2(PMe3)2 is taken as the quintet in every method.", "ωB97M-V": 0.01, "PBE0-D3(BJ)": 0.13, "r²SCAN-D4": 0.2, "B2GP-PLYP-D3(BJ)": 0.2}, {"member": "e⁻ + MoCl4(PMe3)2 → MoCl3(PMe3)2 + Cl⁻", "ωB97M-V": -0.44, "PBE0-D3(BJ)": -0.32, "r²SCAN-D4": -0.22, "B2GP-PLYP-D3(BJ)": -0.19}], "agreement": {"margin": 0.05, "all methods": {"on_each_member's_sign": {"agree": 3, "disagree": 0, "too_close_to_tell": 1}, "on_each_pair's_order": {"agree": 6, "disagree": 0}}, "PBE0-D3(BJ) against ωB97M-V": {"on_each_member's_sign": {"agree": 3, "disagree": 0, "too_close_to_tell": 1}, "on_each_pair's_order": {"agree": 6, "disagree": 0}, "mean_difference": 0.133, "mean_absolute_difference_as_percent_of_the_mean_size": 19.3, "mean_absolute_difference_in_changes_between_members_as_percent_of_their_mean_size": 14.7}, "r²SCAN-D4 against ωB97M-V": {"on_each_member's_sign": {"agree": 3, "disagree": 0, "too_close_to_tell": 1}, "on_each_pair's_order": {"agree": 6, "disagree": 0}, "mean_difference": 0.172, "mean_absolute_difference_as_percent_of_the_mean_size": 29.8, "mean_absolute_difference_in_changes_between_members_as_percent_of_their_mean_size": 21.4}, "B2GP-PLYP-D3(BJ) against ωB97M-V": {"on_each_member's_sign": {"agree": 3, "disagree": 0, "too_close_to_tell": 1}, "on_each_pair's_order": {"agree": 6, "disagree": 0}, "mean_difference": 0.152, "mean_absolute_difference_as_percent_of_the_mean_size": 27.0, "mean_absolute_difference_in_changes_between_members_as_percent_of_their_mean_size": 16.6}}}, {"quantity": "the threshold at 0 K of dissociative ionisation, in eV", "methods_and_checks": ["A threshold is the least energy that an electron has to bring for the parts at rest, with no barrier or resonance calculated, and a negative one means that the step gives out energy. Single points in PySCF, in a triple-zeta basis with diffuse functions (quadruple zeta for CCSD(T)), on ωB97X-D3(BJ) structures, with a shared spin–orbit shift and, unless the value is vertical, zero-point energy. A member may never have been made. Each ion has the lowest form that any start reached. Other isomers weren't searched for, and may lie lower. The check that follows covers only the members that are marked as within it. On 16 measured thresholds of dissociative ionisation (of halomethanes, three hydrides and three carbonyls), ωB97M-V is off by a mean of 0.25 eV (2.1%), which passes the limit of 3% that was set beforehand, as do its trends."], "members": [{"member": "e⁻ + MoCl(PMe3)2 → Mo(PMe3)2⁺ + Cl + 2 e⁻", "ωB97M-V": 8.92, "PBE0-D3(BJ)": 8.82, "r²SCAN-D4": 8.93, "B2GP-PLYP-D3(BJ)": 8.99}, {"member": "e⁻ + MoCl2(PMe3)2 → MoCl(PMe3)2⁺ + Cl + 2 e⁻", "note": "The methods disagree on the spin of MoCl2(PMe3)2: the triplet is lower in r²SCAN-D4 and B2GP-PLYP-D3(BJ), by up to 0.11 eV. The relaxed MoCl2(PMe3)2 is taken as the quintet in every method.", "ωB97M-V": 9.84, "PBE0-D3(BJ)": 9.67, "r²SCAN-D4": 9.69, "B2GP-PLYP-D3(BJ)": 9.76}, {"member": "e⁻ + MoCl3(PMe3)2 → MoCl2(PMe3)2⁺ + Cl + 2 e⁻", "note": "The methods disagree on the spin of MoCl2(PMe3)2⁺: the doublet is lower in B2GP-PLYP-D3(BJ), by up to 0.06 eV. The relaxed MoCl2(PMe3)2⁺ is taken as the quartet in every method.", "ωB97M-V": 9.62, "PBE0-D3(BJ)": 9.47, "r²SCAN-D4": 9.49, "B2GP-PLYP-D3(BJ)": 9.54}, {"member": "e⁻ + MoCl4(PMe3)2 → MoCl3(PMe3)2⁺ + Cl + 2 e⁻", "ωB97M-V": 9.24, "PBE0-D3(BJ)": 9.12, "r²SCAN-D4": 9.18, "B2GP-PLYP-D3(BJ)": 9.16}], "agreement": {"margin": 0.05, "all methods": {"on_each_member's_sign": {"agree": 4, "disagree": 0}, "on_each_pair's_order": {"agree": 6, "disagree": 0}}, "PBE0-D3(BJ) against ωB97M-V": {"on_each_member's_sign": {"agree": 4, "disagree": 0}, "on_each_pair's_order": {"agree": 6, "disagree": 0}, "mean_difference": -0.135, "mean_absolute_difference_as_percent_of_the_mean_size": 1.4, "mean_absolute_difference_in_changes_between_members_as_percent_of_their_mean_size": 7.6}, "r²SCAN-D4 against ωB97M-V": {"on_each_member's_sign": {"agree": 4, "disagree": 0}, "on_each_pair's_order": {"agree": 6, "disagree": 0}, "mean_difference": -0.0825, "mean_absolute_difference_as_percent_of_the_mean_size": 0.9, "mean_absolute_difference_in_changes_between_members_as_percent_of_their_mean_size": 17.5}, "B2GP-PLYP-D3(BJ) against ωB97M-V": {"on_each_member's_sign": {"agree": 4, "disagree": 0}, "on_each_pair's_order": {"agree": 6, "disagree": 0}, "mean_difference": -0.0425, "mean_absolute_difference_as_percent_of_the_mean_size": 0.8, "mean_absolute_difference_in_changes_between_members_as_percent_of_their_mean_size": 14.3}}}, {"quantity": "the threshold at 0 K of dissociative attachment, with the electron on what remains, in eV", "methods_and_checks": ["A threshold is the least energy that an electron has to bring for the parts at rest, with no barrier or resonance calculated, and a negative one means that the step gives out energy. Single points in PySCF, in a triple-zeta basis with diffuse functions (quadruple zeta for CCSD(T)), on ωB97X-D3(BJ) structures, with a shared spin–orbit shift and, unless the value is vertical, zero-point energy. A member may never have been made. Each ion has the lowest form that any start reached. Other isomers weren't searched for, and may lie lower. Thresholds of attachment aren't checked against measurements."], "members": [{"member": "e⁻ + MoCl(PMe3)2 → Mo(PMe3)2⁻ + Cl", "note": "The methods disagree on the spin of Mo(PMe3)2⁻: the quartet is lower in B2GP-PLYP-D3(BJ), by up to 0.08 eV. The relaxed Mo(PMe3)2⁻ is taken as the sextet in every method.", "ωB97M-V": 5.27, "PBE0-D3(BJ)": 5.03, "r²SCAN-D4": 4.95, "B2GP-PLYP-D3(BJ)": 5.16}, {"member": "e⁻ + MoCl2(PMe3)2 → MoCl(PMe3)2⁻ + Cl", "note": "The methods disagree on the spin of MoCl2(PMe3)2: the triplet is lower in r²SCAN-D4 and B2GP-PLYP-D3(BJ), by up to 0.11 eV. The relaxed MoCl2(PMe3)2 is taken as the quintet in every method.", "ωB97M-V": 4.29, "PBE0-D3(BJ)": 4.17, "r²SCAN-D4": 4.01, "B2GP-PLYP-D3(BJ)": 3.79}, {"member": "e⁻ + MoCl3(PMe3)2 → MoCl2(PMe3)2⁻ + Cl", "note": "The quartet of MoCl2(PMe3)2⁻ lies too close to its doublet to be sure of its spin.", "ωB97M-V": 3.01, "PBE0-D3(BJ)": 3.07, "r²SCAN-D4": 3.02, "B2GP-PLYP-D3(BJ)": 2.76}, {"member": "e⁻ + MoCl4(PMe3)2 → MoCl3(PMe3)2⁻ + Cl", "ωB97M-V": 1.39, "PBE0-D3(BJ)": 1.57, "r²SCAN-D4": 1.68, "B2GP-PLYP-D3(BJ)": 1.53}], "agreement": {"margin": 0.05, "all methods": {"on_each_member's_sign": {"agree": 4, "disagree": 0}, "on_each_pair's_order": {"agree": 6, "disagree": 0}}, "PBE0-D3(BJ) against ωB97M-V": {"on_each_member's_sign": {"agree": 4, "disagree": 0}, "on_each_pair's_order": {"agree": 6, "disagree": 0}, "mean_difference": -0.03, "mean_absolute_difference_as_percent_of_the_mean_size": 4.3, "mean_absolute_difference_in_changes_between_members_as_percent_of_their_mean_size": 11.1}, "r²SCAN-D4 against ωB97M-V": {"on_each_member's_sign": {"agree": 4, "disagree": 0}, "on_each_pair's_order": {"agree": 6, "disagree": 0}, "mean_difference": -0.075, "mean_absolute_difference_as_percent_of_the_mean_size": 6.4, "mean_absolute_difference_in_changes_between_members_as_percent_of_their_mean_size": 16.4}, "B2GP-PLYP-D3(BJ) against ωB97M-V": {"on_each_member's_sign": {"agree": 4, "disagree": 0}, "on_each_pair's_order": {"agree": 6, "disagree": 0}, "mean_difference": -0.18, "mean_absolute_difference_as_percent_of_the_mean_size": 7.2, "mean_absolute_difference_in_changes_between_members_as_percent_of_their_mean_size": 15.9}}}]}